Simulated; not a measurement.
{"film": "amorphous In–Ga–Zn oxide (In:Ga:Zn = 2:1:2)", "defect": "one added H", "method": "Plane-wave PAW DFT in VASP 6.6.1, with the potentials In_d, Ga_d_GW, Zn, O and H, at 450 eV, in a periodic amorphous cell of about 72 metal atoms, made self-consistent at the one k-point (¼, ¼, ¼). Each run begins with a rough one in PBEsol, which in a charged cell gives a BRMIX warning, as it starts from neutral atoms. Every run is a single point at a structure that r²SCAN relaxed in our DFT code, in a cell that a learned potential had quenched. A defect's structure is a minimum from a search about one site. It needn't be the lowest there, nor its charge the stable one. The cell has one defect for about 100 O, and a uniform background cancels any charge. Its O are matched to the perfect film's by the least movement, which also names any vacant site, and a distance from the defect is from the nearest of that site and its H. r²SCAN and LAK are meta-GGAs, and HSE06 is a screened hybrid. A shift is a core electron's binding energy, as XPS sees it, less its element's mean in the perfect cell. An initial-state shift has no hole, and is that of the depth of r²SCAN's 1s level, for the metals too. A shift with the hole comes from the cost in total energy of taking an electron from one atom's O 1s, In 3d, Ga 2p or Zn 2p shell and out of the cell, while the valence electrons relax, without spin, and the atoms and the other core electrons are held. That cost less the 1s level's depth is set against its mean over eight O, or two atoms of that metal, drawn at random from the perfect cell, and the difference is added to the initial-state shift. A defect's cell is aligned with the perfect one on the levels of the half of the atoms that lie furthest from the defect. The atoms described are any hydroxyl's O, the nearest metal to any H on metal and, where electrons are trapped, the nearby metal or pair of metals whose spheres gain most s electrons in r²SCAN. Beside an H, those must also match the metals that hold the electrons in our DFT code. If that leaves no O or no metal, the most changed one is added, which is that within 4 Å whose 1s level the defect moves most, up or down. In, Ga and Zn count as bonded to O within 2.65, 2.35 and 2.5 Å, and to H within 2.45, 2.2 and 2.25, and H to O within 1.3.", "film's_making": "The film is modelled by 7 cubic, periodic and stoichiometric cells of 161 atoms, with no surface and no hydrogen of their own. A learned potential cooled each from a melt, at 10 K/ps from 1,900 to 700 K, at no pressure. 1 more of this film's cells was dropped for beginning to crystallise. r²SCAN relaxed the cells to zero pressure, though a cube keeps a shear stress of about 1 GPa, and aged them: it put a vacancy (neutral, and +2) or a proton at each O, or a hydride beside each metal atom, relaxed, undid that and relaxed again, and kept any form that was over 0.04 eV lower with no O–O or metal–metal bond. A wider search can still find lower ones. A sputtered or ALD film isn't made so, and its structure may differ.", "known_errors": "An initial-state shift can have the wrong sign beside a defect: in our first 450 or so defects, r²SCAN's hole added 0.4 to 1.0 eV at a hydroxyl, and took 0.3 to 1.0 eV from a metal with trapped electrons, 0.2 ± 0.1 from a hydride's metal and 0.1 ± 0.2 from an O beside a vacancy. Beside a charged defect that was alone, with no free carriers, the shifts would be roughly 0.2 eV higher for each positive charge and lower for each negative one, which can be 100% of them, and that isn't added. The few drawn atoms leave the zero of the shifts with a hole unsure by about 0.04 eV, or 8% of a shift of 0.5 eV. In five defects' cells, a cutoff of 600 eV or four k-points moved r²SCAN's shifts by at most 0.01 eV, or 2% of their mean size. Between gases, such shifts were within about 5% of those of PySCF with all electrons, though each metal had only two or three gases. No larger cell was tried, and no second code has repeated a film.", "lab_check": "Against hydroxyls' measured O 1s shifts in eight crystalline hydroxides and oxyhydroxides, r²SCAN's were 14% (0.16 eV) off on average, mostly too small, which passes our bar of 25%. LAK's and HSE06's were 12% off. In amorphous InGaZnO₄, ZnGa₂O₄ and ZnAl₂O₄, seven separations of O 1s from a metal's line, less the same in that metal's own oxide, were 92% (0.23 eV) off in r²SCAN, which misses that bar, though the sources themselves scatter by 0.1 to 0.3 eV. The shifts of metal–metal bonds in GaSe and InSe had the right sign and were 33% too small, but are too few for a test. No shift at a vacancy or a hydride was checked.", "series": "XPS shifts: added H atoms in amorphous In–Ga–Zn oxide (In:Ga:Zn = 2:1:2)", "cell": {"name": "cell 4, site 93, from a later search", "atoms_with_no_defect": "In28 Ga14 Zn28 O91", "side_Å": 12.72, "film's_density_g/cm³": 6.03}, "charge": "+1", "hydrogen_is": "a hydroxyl", "atoms_within_4_Å_of_the_defect_or_described_below,_by_their_numbers_in_this_cell,_xyz_in_Å": "H 161: 0.00 0.00 0.00; O 75: -0.77 -0.39 0.52; O 71: 1.37 0.26 -0.86; Zn 46: 0.57 -0.55 -2.40; In 10: -0.38 -2.56 0.50; In 19: -2.46 0.84 0.62; Zn 64: 2.60 -1.18 -0.39; O 92: -0.01 -2.35 -1.71; O 104: -1.21 0.13 -2.71; O 77: 1.42 2.31 1.28; In 13: 1.93 2.32 -0.76; In 23: 1.87 0.40 2.58; Zn 43: -0.35 2.31 2.27; O 128: 1.78 -2.81 0.45; O 115: -0.06 0.73 3.36; O 93: -1.76 2.72 1.16; O 78: 3.24 -0.75 1.45; O 134: -2.43 -2.73 -0.59; O 145: -0.92 -2.56 2.59; In 1: -2.13 -1.84 -2.63; In 22: -0.75 2.03 -3.26; O 129: 1.32 2.25 -2.93; In 18: -1.49 -0.79 3.61; O 81: -2.88 0.51 2.71", "atoms": [{"line": "O 1s of atom 75", "is": "a hydroxyl's O", "neighbours_(and_how_many_O_each_metal_has)": "In at 2.10 Å (5 O), In at 2.20 Å (6 O); H at 1.008 Å", "from_the_defect_Å": 1.01, "in_the_perfect_film": "Zn at 1.99 Å (4 O), In at 2.06 Å (5 O), In at 2.14 Å (6 O)", "moved_from_there_Å": 0.27, "initial-state_shift_in_r²SCAN_eV": 0.44, "of_which_the_change_from_the_perfect_film_eV": 0.82, "shift_with_the_hole_eV": {"r²SCAN": 0.98, "LAK": 1.13, "HSE06": 1.0}}, {"line": "In 3d of atom 19", "is": "the most changed metal within 4 Å", "neighbours": "O at 2.06, 2.08, 2.10, 2.15 and 2.26 Å; nearest metal Zn at 3.05 Å", "from_the_defect_Å": 2.67, "in_the_perfect_film": "O at 2.06, 2.07, 2.11, 2.14 and 2.34 Å; nearest metal Zn at 3.00 Å", "moved_from_there_Å": 0.04, "initial-state_shift_in_r²SCAN_eV": 0.08, "of_which_the_change_from_the_perfect_film_eV": 0.2, "shift_with_the_hole_eV": {"r²SCAN": 0.14, "LAK": 0.13, "HSE06": 0.13}}], "other_atoms_within_4_Å": {"columns": "the atom (and its neighbours), its distance from the defect in Å, its initial-state shift in r²SCAN, and the change in that from the perfect film, in eV", "rows": ["O 71 (InZn2) 1.64 -0.42 0.15", "Zn 46 (4 O) 2.53 -0.22 0.05", "In 10 (6 O) 2.64 0.11 0.13", "Zn 64 (4 O) 2.88 -0.15 -0.11", "O 92 (In2GaZn) 2.91 0.13 0.06", "O 104 (In2Zn) 2.97 -0.56 -0.23", "O 77 (In3Zn) 3.00 -0.16 0.00", "In 13 (5 O) 3.11 0.21 0.01", "In 23 (5 O) 3.21 -0.19 -0.01", "Zn 43 (4 O) 3.26 -0.52 0.03", "O 128 (InZn3) 3.35 -0.19 0.08", "O 115 (In2Zn) 3.44 -0.48 0.06", "O 93 (InZn2) 3.45 -0.60 0.16", "O 78 (InZn3) 3.63 -0.15 0.04", "O 134 (In2GaZn) 3.70 0.00 0.15", "O 145 (In3, was In3Ga) 3.75 -0.17 -0.23", "In 1 (6 O) 3.85 0.06 -0.06", "In 22 (4 O) 3.92 0.08 -0.08", "O 129 (In2Zn2) 3.92 0.34 0.06", "In 18 (5 O) 3.99 0.19 -0.08", "O 81 (In2GaZn) 3.99 0.28 0.04"]}, "initial-state_shifts_in_r²SCAN_of_the_cell's_90_O_other_than_a_hydroxyl's": {"mean_change_from_the_perfect_film_of_the_12_within_4_Å_eV": 0.03, "greatest_eV": {"here": 0.84, "at_the_same_sites_in_the_perfect_film": 0.84}, "number_over_+0.8_eV": {"here": 1, "at_the_same_sites_in_the_perfect_film": 3}}, "rough_addition_to_the_shifts_beside_the_defect_if_it_were_alone,_with_no_background_or_free_carriers,_as_a_point_charge_in_the_film's_calculated_static_permittivity_eV": 0.2, "mean_seconds_for_one_hole_on_16_vCPUs,_with_the_last_two_starting_from_r²SCAN's_orbitals": {"the start in PBEsol": 224, "r²SCAN": 405, "LAK": 489, "HSE06": 2670}, "run_times": ["r²SCAN ground state, with core levels and field gradients, in VASP, 2 runs (161 to 162 atoms): 756 to 863 s each on 16 vCPUs (AMD EPYC, Intel Xeon).", "single points with a core hole in r²SCAN, then LAK, then HSE06, in VASP, 2 runs (162 atoms): 3,664 to 3,917 s each on 16 vCPUs (AMD EPYC).", "LAK ground state, with core levels and field gradients, in VASP (162 atoms): 795 s on 16 vCPUs (AMD EPYC).", "HSE06 ground state, with core levels and field gradients, in VASP (162 atoms): 2,924 s on 16 vCPUs (AMD EPYC)."]}